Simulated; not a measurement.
{"formula": "SrIr2", "space_group": "P6_3/mmc", "property": "orbital make-up of the electronic states", "method": {"name": "r²SCAN, with Löwdin's projections of the states", "program": "our DFT code", "known_error": "In our tests on 61 crystals, our DFT code and VASP agreed within 0.05 eV on a centre and 1 point on a share nine times in ten, but another choice of orbitals often changes a share by 10 to 60% of itself, and typically moves a centre by 0.1 eV, or by 0.3 for an early metal's d and 0.7 for a metal's p."}, "notes": ["Our DFT code projects the states on free atoms' orbitals, made orthogonal by Löwdin's method, and our own script averages over energy, so counts and shares are approximate.", "A shell's centre is the mean energy of the middle 80% of its filled states, over all its element's atoms, and its marks are the means around their 10% and 90% points. Its count includes its share of the bonds, so a formally empty shell has one too.", "Energies are from the Fermi level, and states are counted down to −12 eV. A shell may have gaps between its marks, so its centre is a mean and needn't be a level. Weight in a distant band can pull a mark far out, and the centre too.", "Densities of states are of both spins, and are converged to about 5%, except beside narrow peaks and in dips. Those at the Fermi level are averaged over about 0.1 eV, so beside a steep edge they take in its tail.", "The rest of the states lies in shells that aren't named, such as most elements' outer s, or in no orbital, as between the atoms. Most metals' empty p shells aren't projected on, so their neighbours' counts and shares take in part of that weight.", "The empty d shell of Sr is projected on for the shares, and not for the counts.", "The d shell of Sr is wide enough to take in part of the neighbours' states, so its weight at the Fermi level can be too high.", "These states are calculated without spin–orbit coupling, which would split Ir 5d."], "structure": {"cell": {"a": 5.422, "c": 8.931}, "sites": [["Sr", "4f", "1/3", "2/3", 0.0683], ["Ir", "2a", 0, 0, 0], ["Ir", "6h", 0.8311, 0.6622, 0.25]], "relaxed_in": "r²SCAN", "starting_structure": "a calculated one from the Alexandria database"}, "values": {"filled_shells": {"Ir 5d": {"electrons_per_atom": 8.1, "centre_eV": -2.57, "lower_mark_eV": -4.6, "upper_mark_eV": -0.5}}, "states_at_the_fermi_level_per_eV_per_atom": 0.74, "mean_states_per_eV_per_atom_in_ranges_from_the_fermi_level": {"−1.5 to 0 eV": 1.14, "−0.3 to 0 eV": 0.99, "0 to 0.3 eV": 0.59, "0 to 1.5 eV": 0.57}, "shares_at_the_fermi_level_percent": {"Ir 5d": 85, "Sr 4d": 7, "the rest": 8}, "states_at_the_fermi_level_per_eV_per_atom_of_its_element": {"Sr 4d": 0.16, "Ir 5d": 0.94}}, "ground_state": {"method": "r²SCAN", "program": "our DFT code", "energy_above_hull_meV_per_atom": 56, "magnetic_order": "none"}, "notes_on_the_results": {"notes": ["Within 1.5 eV of the Fermi level the density of states, per eV and atom and averaged over about 0.1 eV, is highest (1.38) at −0.70 eV. Within 1.5 eV of the Fermi level it is lowest (0.31) at +0.60 eV.", "The remaining notes are on the crystal's structure and ground state.", "The crystal lies 56 meV per atom above another structure of this formula, one from our own calculations in space group P4_132."]}, "run_times": {"this_property": ["Our DFT code, r²SCAN single point with density of states, 2 runs (12 atoms, 256 k-points, 1,568-point k-mesh for the density of states): 28 to 32 s each on 16 vCPUs (Intel Xeon).", "Of these, the runs added for the analysis of the shells (methods run: r²SCAN) used 7.5 vCPU-minutes.", "Of these, the runs added for the analysis of the Fermi level (methods run: r²SCAN) used 8.5 vCPU-minutes.", "A calculation may also rest on runs that weren't added for it."]}}